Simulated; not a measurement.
{"formula": "ScPd2In4", "space_group": "P4/mmm", "property": "surface energy and work function", "of": {"face": "(1 0 1)", "terminations": ["In, with In at 0.19 Å and 2 Pd at 1.04 Å beneath it as cut", "Sc, with In at 0.86 Å beneath it as cut"]}, "method": {"name": "r²SCAN on a slab", "program": "dft", "known_error": "In our r²SCAN tests, work functions were 0.2 eV too low on average and up to 0.7 (37 faces of 16 crystals), and five elements' mean surface energies within 21% of measurement; compounds' are untested."}, "notes": ["The surface stress is rough: in our test on one face of a metal, it went from 0.8 to 1.9 N/m with the mesh and the thickness.", "The cut breaks 13.3 In–In (3.12 to 3.22 Å), 10.6 Pd–In (2.76 to 2.96 Å), 10.6 Sc–In (2.96 Å) and 5.3 Sc–Pd (3.22 Å) bonds per nm², for the two new faces together.", "The slab's two sides differ, so its energy and stress are their means, and any pair of numbers is in the order of the terminations.", "The slab is bare and stoichiometric. A learned potential (PET-OMat) chose its cut and starting positions, from which r²SCAN relaxed it, with its middle held. A reconstruction may have been missed, and no other thickness was tried."], "structure": {"cell": {"a": 4.548, "c": 6.911}, "sites": [["Sc", "1a", 0, 0, 0], ["Pd", "1b", 0, 0, 0.5], ["Pd", "1c", 0.5, 0.5, 0], ["In", "4i", 0, 0.5, 0.2746]], "relaxed_in": "r²SCAN", "starting_structure": "a calculated one from the Alexandria database", "slab": {"atoms": 28, "thickness_A": 15.2, "surface_cell": {"a": 4.55, "b": 8.27, "gamma": 90.0}}}, "values": {"mean_surface_energy_J_per_m2": 1.09, "work_function_eV": [4.16, 3.36], "mean_tensile_surface_stress_averaged_over_directions_N_per_m": 1.0, "outer_atoms_move_out_from_slab_middle_A": [{"In": 0.07}, {"Sc": -0.31}]}, "ground_state": {"method": "r²SCAN", "program": "dft", "energy_above_hull_meV_per_atom": 19, "magnetic_order": "none"}, "notes_on_the_results": {"notes": ["Another cut of this face gives 1.07 J/m²."]}, "run_times": {"this_property": ["The learned potential PET-OMat, first guess at the structure, which DFT may not use (7 atoms): 14 s on 4 vCPUs (AMD EPYC).", "The learned potential PET-OMat, screening and relaxations of candidate slabs, 4 runs (at most 112 atoms): from 43 s (1 face) to 3.9 min (13 faces) on 16 vCPUs, summing to 7.5 min.", "r²SCAN relaxation in a fixed cell, 5 runs (cell with vacuum): from 20 s (28 atoms, 36 k-points, 5 steps) to 2.4 min (56 atoms, 24 k-points, 7 steps) on 16 vCPUs, summing to 6.3 min.", "r²SCAN single point, 6 runs: from 24 s (21 atoms, 96 k-points, cell with vacuum) to 3.4 min (56 atoms, 48 k-points, cell with vacuum) on 16 vCPUs, summing to 7.8 min.", "r²SCAN single point, 4 runs: from 19 s (14 atoms, 810 k-points) to 2.3 min (14 atoms, 720 k-points) on 4 vCPUs, summing to 4.4 min.", "Together these used 6.1 vCPU-hours.", "These runs were for 5 cuts of its faces together."]}}